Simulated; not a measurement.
{"formula": "Ca2SiS4", "space_group": "Pnma", "property": "point defect", "of": {"defect": "S on Si's site"}, "method": {"name": "r²SCAN supercell at one k-point, searched from several starting structures in PBEsol, corrected for its size, and set against HSE06's band edges", "program": "VASP 6.6.1, with our DFT code for the band edges and the permittivity, and pydefect 0.10.1 for the correction"}, "notes": ["Charges from +2 to −4 were calculated, in a supercell of 56 atoms whose images lie 10.3 Å apart. There, at one mean-value k-point, away from Γ, VASP relaxed 27 defect structures with PBEsol, and then, with r²SCAN, the best at each charge that the defect held. A relaxation stops, often at its first step in the second functional, once it is predicted to gain under 4 meV more in the first or 8 meV in the second, and that gain is counted. One that runs out of steps may have up to 50 meV left. The size correction (after Kumagai and Oba) uses a static permittivity of 7.5 to 8.0 by axis.", "The remaining notes are on the crystal's structure and ground state.", "The gap in r²SCAN is typically 20 to 30% too narrow, by our tests."], "caution": "The crystal's structure or ground state is in some doubt; see the notes after the results.", "values": {"host_band_gap_eV": 4.25, "stable_charges": [2, 1, 0, -1, -2, -4], "transition_levels": [{"charges": "+2/+1", "above_valence_band_eV": 0.84, "below_conduction_band_eV": 3.42}, {"charges": "+1/0", "above_valence_band_eV": 1.21, "below_conduction_band_eV": 3.04}, {"charges": "0/-1", "above_valence_band_eV": 2.24, "below_conduction_band_eV": 2.01}, {"charges": "-1/-2", "above_valence_band_eV": 2.43, "below_conduction_band_eV": 1.83}, {"charges": "-2/-4", "above_valence_band_eV": 3.4, "below_conduction_band_eV": 0.86}], "formation_energy_with_fermi_level_at_valence_band_top_eV": {"+2": 0.28, "+1": 1.11, "0": 2.32, "-1": 4.56, "-2": 6.98, "-3": 10.68, "-4": 13.77}, "formation_energy_with_fermi_level_in_mid_gap_eV": 2.32, "growth_for_these_energies": {"favours_the_defect": "most", "chemical_potentials_from_elements_at_0_K_eV": {"S": 0.0, "Si": -2.56}, "in_equilibrium_with": ["elemental S", "solid CaS from the Materials Project"]}, "opposite_growth": {"chemical_potentials_from_elements_at_0_K_eV": {"S": -1.28, "Si": 0.0}, "in_equilibrium_with": ["elemental Si", "solid CaS from the Materials Project"], "adds_to_formation_energy_eV": 3.84}, "unpaired_electrons": {"+2": 0, "+1": 1, "0": 0, "-1": 1, "-2": 0, "-4": 0}, "capture_of_a_carrier": {"charge_before": -1, "captures": "hole", "zero_phonon_line_eV": 2.24, "relaxation_energy_eV": 1.14, "mean_phonon_energy_meV": 18, "huang_rhys_factor": 63.0, "classical_barrier_to_nonradiative_capture_eV": 0.27, "emission_peak_if_radiative_eV": 1.1, "emission_width_at_300_K_eV": 0.58}}, "structure": {"cell": {"a": 13.585, "b": 8.19, "c": 6.218}, "sites": [["Ca", "4a", 0, 0, 0], ["Ca", "4c", 0.227, 0.25, 0.4828], ["Si", "4c", 0.4067, 0.25, 0.9055], ["S", "4c", 0.0532, 0.25, 0.7223], ["S", "4c", 0.4074, 0.25, 0.2455], ["S", "8d", 0.167, 0.5438, 0.2688]], "relaxed_in": "r²SCAN", "starting_structure": "a calculated one from the Materials Project"}, "ground_state": {"method": "r²SCAN", "program": "our DFT code", "energy_above_hull_meV_per_atom": 0, "magnetic_order": "none"}, "notes_on_the_results": {"notes": ["Aligned by the mean electrostatic potential, HSE06's valence-band top lies 0.44 eV below r²SCAN's, and its conduction-band bottom 0.26 eV above r²SCAN's, whose gap is 3.55 eV with the supercell's settings. Unless it is said below, a deep level stays put while those edges move, so its depth changes by that edge's shift.", "The level (−2/−4) takes more than one electron at once (negative U), and there the charge −3 lies 0.30 eV higher.", "At a charge of +2, it has 4 S at 1.98 to 2.04 Å, where Si had 4 S at 2.11 to 2.14 Å. At a charge of +1, with one unpaired electron and 55% of the atoms' spin on one S, it has 3 S at 2.04 to 2.07 Å, where Si had 4 S at 2.11 to 2.14 Å (of which 1 S is now 2.56 Å away). At a charge of 0, it has 3 S at 2.11 Å, where Si had 4 S at 2.11 to 2.14 Å (of which 1 S is now 2.97 Å away), and one S atom has moved 0.9 Å away from the defect's site. At a charge of −1, with one unpaired electron and 86% of the atoms' spin on two S, it has 2 S at 2.04 to 2.07 Å, where Si had 4 S at 2.11 to 2.14 Å (of which 2 S are now 2.80 to 3.62 Å away), and lies 0.4 Å off the site, and one S atom has moved 1.7 Å away from the defect's site. At a charge of −2, it has 2 S at 2.08 Å, where Si had 4 S at 2.11 to 2.14 Å (of which 2 S are now 3.53 to 3.59 Å away), and lies 0.9 Å off the site, and one S atom has moved 1.7 Å away from the defect's site.", "At a charge of −1 the defect can capture a hole from the valence-band top, which frees 2.24 eV. The atoms then move, by 7.3 amu^½ Å in mass-weighted distance, and give 1.14 eV to phonons, so the emission peaks at 1.10 eV. Of that relaxation, 0.18 eV is the correction for the cell's size, mostly for the ions' polarisation beyond it. The motion and its forces are only those within the cell. By the forces that set off that motion, the phonons' mean energy is 18 meV, and so the Huang–Rhys factor is 63. That makes the band 0.34 eV wide at half its height in the cold, and 0.58 eV at 300 K. The two states' parabolas cross 0.27 eV up, which is the classical barrier to capture without light. Any error in HSE06's gap passes into these energies. Stiff modes rule the phonons' mean energy, so the Huang–Rhys factor is a lower bound. The hole is taken from its band's edge, though by this method it first traps itself in this crystal, by 0.21 eV, which would lower the zero-phonon line by as much. In our tests in GaN, this method's emission peaks were 0.15 to 0.9 eV too low.", "With the Fermi level less than 0.81 eV below the conduction-band bottom its energy is below zero, so it would form until it had pushed the Fermi level back.", "The size correction reaches 3.0 eV, so the energy at a charge of −3 and −4 is less sure. The charge −1 is stable by only 0.09 eV, which is within this method's error, so it may not be stable at all. Its structure at a charge of −4 isn't described here, and may differ by bonds that are broken or made. Only the nearest neighbours are listed, so longer bonds may be left out. HSE06 often makes so wide a gap too narrow, by a few tenths of an eV or, in the widest, by over 2 eV, so levels may lie further from one edge or both than is given, and one just inside the true gap may be missed. The edges' error also passes into the formation energies of charged states, and of those with a shallow or localised carrier.", "The remaining notes are on the crystal's structure and ground state.", "Learned potentials relaxed some other structures of this formula and put them higher, and DFT didn't calculate them, so one may still be lower."], "on_the_method": {"known_error": "This sort of defect wasn't checked systematically, but donors' levels deeper than 0.1 eV were 0.4 eV from measured ones on average, and anion vacancies' 0.6 eV; formation energies were 0.5 eV off for Schottky and Frenkel pairs, nearly all in halides, and a like calculation of neutral oxygen vacancies was 0.8 eV off."}}, "run_times": {"this_property": ["Our DFT code, r²SCAN single point (28 atoms, 18 k-points): 15 s on 4 vCPUs (Intel Xeon 6975P-C).", "Our DFT code, HSE06 single point with band energies (28 atoms, 8 k-points, bands at 1 k-point): 2.2 min on 16 vCPUs (AMD EPYC).", "Our DFT code, r²SCAN single point with band energies (28 atoms, 32 k-points, bands at 4 k-points): 11 s on 16 vCPUs (AMD EPYC).", "Our DFT code, r²SCAN DFPT Γ-point phonons, permittivity and Born charges with their ground state (28 atoms, 18 k-points, further k-points of its own for the field's response): 91 s on 16 vCPUs (AMD EPYC).", "pydefect, finite-size charge corrections, 29 runs: 2 to 3 s each on 4 vCPUs (AMD EPYC), summing to 64 s.", "Its runs, timed or not, include those on the perfect crystal, and any on an element, but not those behind its hull of competing phases."]}}